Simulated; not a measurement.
{"formula": "Ag3AlSn", "space_group": "P2_1/m", "property": "optical response and colour of a metal", "method": {"name": "r²SCAN", "program": "dft", "known_error": "In our tests on 21 metals, its reflectance near 633 nm missed the measured one by 4 percentage points in the median, but by 19 to 28 in copper, TiN and AuAl₂, and in an earlier test by 38 in VN."}, "notes": ["The spectrum is that of independent particles, without local fields or spin–orbit coupling. The free electrons' damping isn't calculated, but taken as 0.1 eV. The transitions between bands are smeared by 0.1 eV, and their lifetimes, which would smooth peaks and dips, are left out.", "A reflectance is a flat surface's at normal incidence, and the colour is that of its mirror reflection in daylight. They and ε are means over polarisations. The film is free-standing and has that mean ε, and the sunlight is AM1.5G. The sphere is far smaller than the wavelength, and a value for a range is a mean over photon energy.", "r²SCAN puts the filled d bands of Ag too high, so any transitions from them begin too low, in a true metal by some tenths of an eV.", "The lowest plasmon is taken as the first energy at which ε₁ rises through zero with an ε₂ under 2, or under 5 if that zero is sharp. The strongest peak of energy loss can lie far higher. Over 8 eV ε₁ often grazes zero, so the plasmon can be many eV wide, and another zero could have counted. Its energy hasn't been tested against measurement.", "The remaining notes are on the crystal's structure and ground state.", "r²SCAN puts grey tin, the reference for Sn, about 0.1 eV per atom too far below white tin, the metal (against the real difference in Mehl et al., arXiv:2010.07168). So a metal's formation energy can be about 0.1 eV too high for each Sn atom, as our fit to measured intermetallics also finds, with a wide scatter. That changes its energy above the hull only where elemental Sn is a competing phase."], "values": {"unscreened_plasma_energy_of_free_electrons_eV": 6.54, "least_unscreened_plasma_energy_over_polarisations_eV": 5.02, "polarisation_of_plasmon_and_onset": "in the direction in which the crystal conducts best", "lowest_plasmon_eV": 10.31, "interband_onset_eV": null, "reflectance_percent": {"450 nm": 69, "550 nm": 74, "633 nm": 75, "650 nm": 75}, "permittivity_at_633_nm": {"ε1": -18, "ε2": 21}, "interband_ε2": {"0.5 eV": 110, "0.75 eV": 73, "1 eV": 43, "1.25 eV": 34, "1.5 eV": 27, "2 eV": 20, "3 eV": 11, "5 eV": 3.3}, "plasmonic_quality_−ε1/ε2_at_633_nm": 0.84, "colour_CIELAB": {"L*": 89, "a*": -1, "b*": 3, "C*": 3}, "sunlight_absorbed_by_an_opaque_piece_percent": 24, "daylight_through_a_10_nm_film_percent": 20, "width_of_hyperbolic_range_eV": 0.0, "absorption_of_a_small_sphere_in_water_um2_per_um3": {"400 to 700 nm": 12, "700 to 1350 nm": 2.8}, "mean_interband_ε2_from_800_to_2500_nm": 54}, "structure": {"cell": {"a": 6.542, "b": 4.081, "c": 7.008, "beta": 96.02}, "sites": [["Ag", "2e", 0.0617, 0.25, 0.1516], ["Ag", "2e", 0.6468, 0.25, 0.9327], ["Ag", "2e", 0.8212, 0.25, 0.5569], ["Al", "2e", 0.445, 0.25, 0.3529], ["Sn", "2e", 0.2361, 0.25, 0.754]], "relaxed_in": "r²SCAN", "starting_structure": "a calculated one from the Alexandria database"}, "ground_state": {"method": "r²SCAN", "program": "dft", "energy_above_hull_meV_per_atom": 117, "magnetic_order": "none"}, "notes_on_the_results": {"notes": ["The free electrons' plasma energy is 6.54 eV (7.2 at 18° from c, 7.2 along b and 5.0 at 24° from a). The plasmon is given for light polarised in the direction in which the crystal conducts best. With the transitions between bands, the lowest plasmon lies at 10.31 eV, where that polarisation's ε₁ rises through zero and ε₂, with the free electrons' part, is 1.4.", "For light polarised in the direction in which the crystal conducts best, the ε₂ of the transitions between bands is already over 1 at 0.3 eV, the lowest energy that is looked at, so no onset is given. A clear window, in which it stays under 1 just above the plasmon, is looked for only where the plasmon lies under 5 eV.", "At 633 nm, by axis, ε is −26 + 15i at 21° from c, −19 + 19i along b and −8.2 + 30i at 27° from a. Depending on the polarisation, the reflectance runs from 65 to 83%, a contrast of 18 points.", "The absorption of a small sphere of it in water has no strong, clear peak between 0.5 and 5 eV, but rises to 162 μm² per μm³ by 5 eV. The sphere's plasmon needs ε₁ near −3.5 and a small ε₂."]}, "run_times": {"this_property": ["r²SCAN single point with independent-particle optics (10 atoms, 324 k-points, 162-point k-mesh for the optics, 131 bands, k·p interpolation between the k-points): 53 s on 16 vCPUs (AMD EPYC)."]}}